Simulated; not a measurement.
{"formula": "Ba3Rh4Zn4", "space_group": "I-43m", "property": "orbital make-up of the electronic states", "method": {"name": "r²SCAN, with Löwdin's projections of the states", "program": "our DFT code", "known_error": "In our tests on 61 crystals, our DFT code and VASP agreed within 0.05 eV on a centre and 1 point on a share nine times in ten, but another choice of orbitals often changes a share by 10 to 60% of itself, and typically moves a centre by 0.1 eV, or by 0.3 for an early metal's d and 0.7 for a metal's p."}, "notes": ["Our DFT code projects the states on free atoms' orbitals, made orthogonal by Löwdin's method, and our own script averages over energy, so counts and shares are approximate.", "A shell's centre is the mean energy of the middle 80% of its filled states, over all its element's atoms, and its marks are the means around their 10% and 90% points. Its count includes its share of the bonds, so a formally empty shell has one too.", "In our tests against measurement (in arXiv:1505.05245 and arXiv:2007.11150), r²SCAN put the d states of Zn and Cd 1.6 to 3.2 eV too high.", "Energies are from the Fermi level, and states are counted down to −12 eV, or −17 for Ba 5p and Zn 3d. A shell may have gaps between its marks, so its centre is a mean and needn't be a level. Weight in a distant band can pull a mark far out, and the centre too.", "Densities of states are of both spins, and are converged to about 5%, except beside narrow peaks and in dips. Those at the Fermi level are averaged over about 0.1 eV, so beside a steep edge they take in its tail.", "The rest of the states lies in shells that aren't named, such as most elements' outer s, or in no orbital, as between the atoms. Most metals' empty p shells aren't projected on, so their neighbours' counts and shares take in part of that weight.", "The empty d shell of Ba is projected on for the shares, and not for the counts.", "The d shell of Ba is wide enough to take in part of the neighbours' states, so its weight at the Fermi level can be too high.", "These states are calculated without spin–orbit coupling, which would split Ba 5p."], "caution": "The crystal's structure or ground state is in some doubt; see the notes after the results.", "values": {"filled_shells": {"Ba 5p": {"electrons_per_atom": 6.0, "centre_eV": -13.42, "lower_mark_eV": -13.8, "upper_mark_eV": -12.9}, "Rh 4d": {"electrons_per_atom": 8.8, "centre_eV": -1.62, "lower_mark_eV": -3.6, "upper_mark_eV": -0.5}, "Zn 3d": {"electrons_per_atom": 10.0, "centre_eV": -6.76, "lower_mark_eV": -6.9, "upper_mark_eV": -6.7}}, "states_at_the_fermi_level_per_eV_per_atom": 0.068, "mean_states_per_eV_per_atom_in_ranges_from_the_fermi_level": {"−1.5 to 0 eV": 1.43, "−0.3 to 0 eV": 0.58, "0 to 0.3 eV": 0.053, "0 to 1.5 eV": 0.43}, "shares_at_the_fermi_level_percent": {"Rh 4d": 52, "Ba 5d": 16, "Zn 3d": 1, "the rest": 32}, "states_at_the_fermi_level_per_eV_per_atom_of_its_element": {"Ba 5d": 0.039, "Rh 4d": 0.096, "Zn 3d": 0.002}}, "structure": {"cell": {"a": 7.881}, "sites": [["Ba", "6b", 0, 0.5, 0.5], ["Rh", "8c", 0.1231, 0.1231, 0.1231], ["Zn", "8c", 0.3077, 0.3077, 0.3077]], "relaxed_in": "r²SCAN", "starting_structure": "a calculated one from the Open Quantum Materials Database"}, "ground_state": {"method": "r²SCAN", "program": "our DFT code", "energy_above_hull_meV_per_atom": 0, "magnetic_order": "none"}, "notes_on_the_results": {"notes": ["Within 1.5 eV of the Fermi level the density of states, per eV and atom and averaged over about 0.1 eV, is highest (2.43) at −1.25 eV. It stays above half of that from −1.43 to −1.12 eV. Within 1.5 eV of the Fermi level it is lowest (0.043) at +0.10 eV.", "The remaining notes are on the crystal's structure and ground state.", "The ground state's bands, in r²SCAN, touch or overlap only slightly, and that functional can close a real gap."]}, "run_times": {"this_property": ["Our DFT code, r²SCAN single point with density of states, 2 runs (11 atoms, 7×7×7 k-mesh, 12×12×12 k-mesh for the density of states): 28 to 32 s each on 16 vCPUs (AMD EPYC).", "Of these, the runs added for the analysis of the shells (methods run: r²SCAN) used 8.5 vCPU-minutes.", "Of these, the runs added for the analysis of the Fermi level (methods run: r²SCAN) used 7.5 vCPU-minutes.", "A calculation may also rest on runs that weren't added for it."]}}